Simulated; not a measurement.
{"formula": "AgCd2AlO4", "space_group": "I-42m", "property": "point defect", "of": {"defect": "O vacancy"}, "method": {"name": "DD-RSH-CAM supercell at one k-point, with the atoms held where r²SCAN left them after a search in PBEsol, and corrected for its size", "program": "VASP 6.6.1, with our DFT code for the band gap and the permittivities, and pydefect 0.10.1 for the correction", "known_error": "Seven anion vacancies' levels were 0.2 eV from measured ones on average."}, "notes": ["Charges from +2 to 0 were calculated, in a supercell of 64 atoms whose images lie 10.2 Å apart. There, at one mean-value k-point, away from Γ, VASP relaxed five defect structures with PBEsol, and then, with r²SCAN, the best at each charge that the defect held. A relaxation stops, often at its first step in the second functional, once it is predicted to gain under 4 meV more in the first or 8 meV in the second, and that gain is counted. One that runs out of steps may have up to 50 meV left. The size correction (after Kumagai and Oba) uses a static permittivity of 9.7 to 19.1 by axis.", "In our tests on nine oxides of Zn, Cd or main-group metals, DD-RSH-CAM's gap was always wider than the measured one, by 0.7 eV on average. So this gap may be too wide, and levels may lie nearer one edge or both than is given.", "The remaining notes are on the crystal's structure and ground state.", "r²SCAN puts Cu's and Ag's filled d levels too high, so such a compound's gap is typically 0.8 to 1.5 eV too narrow, and can close."], "caution": "Some of these results are doubtful; see the notes after them.", "values": {"host_band_gap_eV": 2.46, "stable_charges": [2, 0], "further_charges_may_be_stable": true, "transition_levels": [{"charges": "+2/0", "above_valence_band_eV": 1.78, "below_conduction_band_eV": 0.68}]}, "structure": {"cell": {"a": 5.116, "c": 8.756}, "sites": [["Ag", "2a", 0, 0, 0], ["Cd", "4d", 0, 0.5, 0.25], ["Al", "2b", 0, 0, 0.5], ["O", "8i", 0.2011, 0.2011, 0.3854]], "relaxed_in": "r²SCAN", "starting_structure": "a calculated one from the Alexandria database"}, "ground_state": {"method": "r²SCAN", "program": "our DFT code", "energy_above_hull_meV_per_atom": 93, "magnetic_order": "none"}, "notes_on_the_results": {"notes": ["VASP then ran DD-RSH-CAM on two of the defect's structures and on the perfect cell, with the atoms held. Those are the states that were stable in r²SCAN or might become so, and the hybrid hasn't tested any other charge. The valence-band top is the perfect cell's highest level, moved by r²SCAN's step from its k-point to the true top, and the gap of 2.5 eV is DD-RSH-CAM's by our DFT code. DD-RSH-CAM's share of exact exchange falls from 100% at short range to 21% at long range, which is the inverse of the crystal's electronic permittivity, and is half way between at 0.4 Å.", "As the Fermi level rises through the gap, the defect's charge goes from +2 to 0. (+2/0) lies 1.78 eV above the valence-band top and 0.68 eV below the conduction-band bottom. It takes more than one electron at once (negative U), and there the charge +1 lies 0.59 eV higher by a hydrogen-like estimate. No negative state was found to be stable in the gap.", "Counting from the valence-band top, the study from r²SCAN's energies, in HSE06's gap of 1.4 eV, has (+2/0) at 0.79 eV. That puts (+2/0) 0.57 eV below HSE06's conduction-band bottom.", "At a charge of +2, its nearest Al (at first 1.77 Å away) moves about 0.45 Å outwards. At a charge of 0, its nearest Al (at first 1.77 Å away) moves about 0.15 Å outwards.", "No run was made at a negative charge, since the search stops where PBEsol shows no level of the defect's own for more electrons, so such a state isn't ruled out."]}, "run_times": {"this_property": ["Our DFT code, r²SCAN DFPT permittivity and Born charges with their ground state (8 atoms, 300 k-points, 9×9×9 k-mesh for the density and further k-points of its own for the field's response): 65 s on 16 vCPUs (AMD EPYC).", "Our DFT code, RPA@r²SCAN dielectric matrix at one q-point with its ground state (8 atoms, 9 k-points, 1,028 empty bands, 150 eV screening cutoff): 25 s on 16 vCPUs (AMD EPYC).", "Our DFT code, DD-RSH-CAM single point (8 atoms, 147 k-points): 23 min on 16 vCPUs (AMD EPYC).", "Our DFT code, DD-RSH-CAM's screened stand-in single point with band energies (8 atoms, 147 k-points, bands at 2 k-points): 17 min on 16 vCPUs (AMD EPYC).", "Our DFT code, r²SCAN single point (8 atoms, 75 k-points): 6 s on 4 vCPUs (AMD EPYC).", "Our DFT code, HSE06 single point with band energies (8 atoms, 147 k-points, bands at 2 k-points): 8.9 min on 16 vCPUs (AMD EPYC).", "Our DFT code, r²SCAN single point with band energies (8 atoms, 6×6×6 k-mesh, bands at 4 k-points): 7 s on 4 vCPUs (AMD EPYC).", "Our DFT code, r²SCAN DFPT Γ-point phonons, permittivity and Born charges with their ground state (8 atoms, 300 k-points, 9×9×9 k-mesh for the density and further k-points of its own for the field's response): 67 s on 16 vCPUs (AMD EPYC).", "Our DFT code, r²SCAN DFPT Γ-point phonons with their ground state (8 atoms, 12×12×12 k-mesh): 79 s on 16 vCPUs (AMD EPYC).", "pydefect, finite-size charge corrections, 6 runs: 2 to 3 s each on 4 vCPUs (AMD EPYC), summing to 16 s.", "Its runs, timed or not, include those on the perfect crystal, and the semilocal search for the defect's structures."]}}